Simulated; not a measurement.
{"formula": "LaSb3Te6", "space_group": "P2_1/m", "property": "point defect", "of": {"defect": "Sb on La's site"}, "method": {"name": "r²SCAN+rVV10 supercell at one k-point, searched from several starting structures in PBEsol, corrected for its size, and set against HSE06's band edges", "program": "VASP 6.6.1, with our DFT code for the band edges and the permittivity, and pydefect 0.10.1 for the correction"}, "notes": ["Charges from +2 to 0 were calculated, in a supercell of 60 atoms whose images lie 12.9 Å apart. There, at one mean-value k-point, away from Γ, VASP relaxed ten defect structures with PBEsol, and then, with r²SCAN+rVV10, the best at each charge that the defect held. A relaxation stops, often at its first step in the second functional, once it is predicted to gain under 4 meV more in the first or 8 meV in the second, and that gain is counted. One that runs out of steps may have up to 50 meV left. The size correction (after Kumagai and Oba) uses a static permittivity of 23 to 55 by axis.", "Only the nearest neighbours are listed, so longer bonds may be left out.", "The remaining notes are on the crystal's structure and ground state.", "Without spin–orbit coupling, a narrow gap in r²SCAN+rVV10 of a compound of Sb, Te, Hg or Tl can be too wide as well as too narrow.", "With spin–orbit coupling a gap in r²SCAN+rVV10 is usually too narrow, so it needn't be nearer the real one than the gap without."], "caution": "Some of these results are doubtful; see the notes after them.", "values": {"host_band_gap_eV": 0.83, "stable_charges": [0], "further_charges_may_be_stable": true, "transition_levels": [], "formation_energy_with_fermi_level_at_valence_band_top_eV": {"0": 0.09}, "formation_energy_with_fermi_level_in_mid_gap_eV": 0.09, "growth_for_these_energies": {"favours_the_defect": "most", "chemical_potentials_from_elements_at_0_K_eV": {"Sb": -0.02, "La": -4.52}, "in_equilibrium_with": ["the phases into which the crystal would decompose, in its place", "solid LaTe₂ from the Materials Project", "solid Sb₈Te₉", "solid Sb₂Te₃ from the Materials Project"]}}, "structure": {"cell": {"a": 13.04, "b": 4.298, "c": 13.028, "beta": 109.71}, "sites": [["La", "2e", 0.1941, 0.25, 0.0425], ["Sb", "2e", 0.3466, 0.25, 0.4537], ["Sb", "2e", 0.6073, 0.25, 0.1432], ["Sb", "2e", 0.9508, 0.25, 0.6917], ["Te", "2e", 0.1286, 0.25, 0.476], ["Te", "2e", 0.2346, 0.25, 0.798], ["Te", "2e", 0.5659, 0.25, 0.3867], ["Te", "2e", 0.6013, 0.25, 0.9208], ["Te", "2e", 0.756, 0.25, 0.7456], ["Te", "2e", 0.9743, 0.25, 0.1141]], "relaxed_in": "r²SCAN+rVV10", "starting_structure": "a guess, made by putting other elements into a known structure and scaling its cell"}, "ground_state": {"method": "r²SCAN+rVV10", "program": "our DFT code", "energy_above_hull_meV_per_atom": 33, "magnetic_order": "none"}, "notes_on_the_results": {"notes": ["Aligned by the mean electrostatic potential, HSE06's valence-band top lies 0.13 eV below r²SCAN+rVV10's, and its conduction-band bottom 0.11 eV above r²SCAN+rVV10's, whose gap is 0.59 eV with the supercell's settings. These values leave out spin–orbit coupling, which narrows the ground state's gap by 0.18 eV. Unless it is said below, a deep level stays put while those edges move, so its depth changes by that edge's shift.", "The defect is neutral at every Fermi level, with no level in the gap.", "At a charge of 0, it has 4 Te at 2.86 to 3.18 Å, where La had 8 Te at 3.25 to 3.40 Å (of which 4 Te are now 3.74 to 3.83 Å away), and lies 0.6 Å off the site.", "These energies put the crystal 33 meV per atom above its competing phases of other formulas, so it is taken as level with them, which narrows the chemical potentials' range or fixes them.", "No run was made at a negative charge, since the search stops where PBEsol shows no level of the defect's own for more electrons, so such a state isn't ruled out.", "The remaining notes are on the crystal's structure and ground state.", "The ground state's band edges weren't searched for again with spin–orbit coupling, so its gap with that may be too wide."], "on_the_method": {"known_error": "This sort of defect wasn't checked systematically, but donors' levels deeper than 0.1 eV were 0.4 eV from measured ones on average, and anion vacancies' 0.6 eV; formation energies were 0.5 eV off for Schottky and Frenkel pairs, nearly all in halides, and a like calculation of neutral oxygen vacancies was 0.8 eV off."}}, "run_times": {"this_property": ["Our DFT code, r²SCAN single point (20 atoms, 18 k-points): 24 s on 4 vCPUs (AMD EPYC).", "Our DFT code, r²SCAN single point (20 atoms, 56 k-points): 14 s on 16 vCPUs (AMD EPYC).", "Our DFT code, r²SCAN single point with band energies, 5 runs (20 atoms): from 13 s (36 k-points, bands at 4 k-points) to 44 s (40 k-points, bands at 86 k-points) on 16 vCPUs, summing to 2.1 min.", "Our DFT code, HSE06 single point with band energies (20 atoms, 18 k-points, bands at 3 k-points): 3.8 min on 32 vCPUs (Intel Xeon).", "Our DFT code, r²SCAN DFPT Γ-point phonons, permittivity and Born charges with their ground state (20 atoms, 56 k-points, 312-point k-mesh for the density and further k-points of its own for the field's response): 5.5 min on 32 vCPUs (AMD EPYC).", "pydefect, finite-size charge corrections, 5 runs: 2 to 3 s each on 4 vCPUs (AMD EPYC), summing to 14 s.", "Its runs, timed or not, include those on the perfect crystal, and any on an element, but not those behind its hull of competing phases."]}}